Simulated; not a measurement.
{"fragment": "cyclo[CH(SiH)CHCHCHCH]", "formula": "SiC5H6", "face": "Mo₅Si₃(110)", "about": "Part of a network of reactions for the thermal atomic layer deposition of Mo5Si3 on itself. The slab was cut from the crystal at rev-vdW-DF2's lattice (a = 9.661, c = 4.905 Å), and is 6.8 Å thick, with its lowest 39% of atoms held and Si outermost. In rev-vdW-DF2 it had the lowest surface energy of 18 endings of 3 low-index faces that aren't polar, each in its smallest cell, at chemical potentials midway between those of the film's equilibria with its two neighbouring solids. In rev-vdW-DF2's tests of this slab with Cl, CO and an adatom, a finer k-mesh than the energies' moved an energy of adsorption by up to 0.01 eV (0.7%), a wider cell (where the site was the same) by 0.010 eV (0.5%), and more held layers by 0.11 eV (5.8%), where the percentages are of those energies' mean size.", "method": "Plane-wave PAW DFT. rev-vdW-DF2 made the structures and vibrations, from starts that learned potentials proposed, and r²SCAN+rVV10, optB88-vdW and RPBE are single points on those structures. optB88-vdW is close kin to rev-vdW-DF2, so their agreement shows little, and RPBE has no dispersion, so it binds large fragments too weakly. A star marks what is adsorbed. Each fragment is alone in its cell on a clean face, where a film that grows is crowded and rough. Energies are electronic, with no zero-point energy unless they say so. The slab is Mo30Si24, with its lowest 21 atoms held, in a cell of 1.01 nm² by 25 Å, with a dipole correction. Its k-mesh is 2×2 shifted for structures and 3×3 for energies, which are extrapolated from a Gaussian smearing of 0.2 eV. Each energy had a search for lower electronic states. rev-vdW-DF2's also tested for a magnet, and the other methods have spin only where it found one. Free molecules and solids were relaxed in rev-vdW-DF2 too, in cells and meshes of their own, and each method has one cutoff for them and the slab. Atoms count as bonded within 1.22 times the sum of their covalent radii plus 0.1 Å, and hollows of different stacking aren't told apart. Wavenumbers are with the slab held still, so by the reduced mass the stretch of a bond to one of its atoms is too low, by up to about half where that atom is much the lighter.", "search": "The learned potential PET-MAD relaxed 112 starts, which were made by docking it at random sites. It then tried 96 changes to the lowest. Another learned potential relaxed 144 more starts. DFT relaxed 5 of the proposed structures.", "known_errors": ["Against 9 binding energies of H, O and small molecules on Ru, Rh and Ir, derived from measurements, the mean absolute error was 0.33 eV (29% of the mean size) in rev-vdW-DF2, 0.49 (43%) in r²SCAN+rVV10, 0.33 (29%) in optB88-vdW and 0.29 (25%) in RPBE. In rev-vdW-DF2, all of them were too strong. RPBE's error is mostly that of NH₃ and two alkanes, which it binds too weakly or not at all. In rev-vdW-DF2, 7 differences between them of over 0.2 eV (0.61 on average) were 25% off, and 100% had the right sign. So rev-vdW-DF2 missed our pass mark (0.2 eV and 25%, with differences under 50% off and 85% right in sign). Trends between faces are barely tested. No measured case had a halogen, a precursor or a large ligand, or was on Mo or a compound.", "A random 75 early fragments were searched again, about three times as hard and from another seed. In rev-vdW-DF2 that found a state over 0.1 eV lower (3% of a mean formation energy) in 6 of them, by at most 0.8 eV. The larger ones among them had had about 50 to 65 starts on PET-MAD, where later ones have 112."], "first_starts_that_became_something_else_on_PET-MAD": {"[CH]1[CH][CH]2[SiH][CH]2[CH]1*": 13, "[CH]1[CH][CH]2[CH]3[CH]1[SiH]23*": 3, "cyclo[CCHCH(SiH)CHCH]* + H*": 3, "(Cp)* + SiH*": 3, "others": 3}, "formation_energy_eV": {"reaction": "SiH4(g) + 5 CH4(g) → cyclo[CH(SiH)CHCHCHCH]* + 9 H2(g)", "rev-vdW-DF2": 4.38, "r²SCAN+rVV10": 5.05, "optB88-vdW": 4.43, "RPBE": 6.12, "range": "1.74 eV, 35% of their mean size (0.67 eV without RPBE)", "signs": "agree"}, "in_rev-vdW-DF2": {"bonded": "Si to 1 Mo and 1 Si; C to 1 Si (×2)", "bonds_to_the_slab_Å": {"Si1–Si(s)": [2.41], "Si1–Mo(s)": [2.52], "C5–Si(s)": [1.93], "C7–Si(s)": [1.96]}, "own_bonds_Å": {"Si1–H2": 1.5, "Si1–C3": 1.92, "C3–C5": 1.55, "C5–C7": 1.56, "C7–C9": 1.5, "C3–C11": 1.51, "C9–C11": 1.34}, "bader_charge_e": -1.06, "bader_charges_e": {"Si1": 1.32, "C3": -0.6, "C5": -0.6, "C7": -0.56, "C9": -0.04, "C11": -0.05}, "work_function_eV": {"clean": 4.92, "with_it": 4.37}, "d_band_centre_of_the_bonded_atoms_when_clean_eV": -0.32, "largest_move_of_a_slab_atom_Å": 0.13, "poses_and_their_eV_above_it_on_the_structures_mesh": [["Si to 1 Mo and 1 Si; C to 1 Si (×2)", 0.0], ["Si to 2 Mo and 1 Si; H to 1 Mo; C to 1 Si (×2)", 0.01], ["Si to 2 Mo and 1 Si; C to 1 Si (×2)", 0.15], ["Si to 1 Mo and 1 Si; C to 1 Mo (×2); C to 1 Si (×2)", 0.22], ["Si to 2 Mo and 1 Si; H to 1 Mo", 0.49]], "structure_Å": "Si1 0.00 0.00 1.43; H2 -1.24 0.33 2.21; C3 1.45 -0.54 2.57; H4 1.31 -0.07 3.56; C5 2.79 -0.11 1.90; H6 3.24 0.78 2.36; C7 3.74 -1.35 1.92; H8 4.63 -1.23 2.57; C9 2.84 -2.46 2.36; H10 3.16 -3.50 2.39; C11 1.61 -2.03 2.70; H12 0.80 -2.68 3.04; Mo(s) 0.19 -0.56 -1.02; Si(s) 0.72 1.88 0.10; Si(s) 2.61 0.21 0.01; Si(s) 4.37 -1.56 0.07"}, "run_times": ["a search for a fragment's poses with the learned potential PET-MAD (66 atoms): 607 s on 16 vCPUs (AMD EPYC).", "relaxations with a learned potential, and not DFT (66 atoms): 21 s on one shared H100.", "rev-vdW-DF2 relaxation of a slab, 6 runs (54 to 66 atoms): 20 to 166 s each on 16 vCPUs (AMD EPYC, Intel Xeon).", "rev-vdW-DF2 single point on a slab, with a search for lower electronic states, 4 runs (54 to 66 atoms): 17 to 353 s each on 16 vCPUs (AMD EPYC, Intel Xeon).", "r²SCAN+rVV10 single point on a slab, with a search for lower electronic states, 2 runs (54 to 66 atoms): 51 to 139 s each on 16 vCPUs (AMD EPYC, Intel Xeon).", "optB88-vdW single point on a slab, with a search for lower electronic states, 2 runs (54 to 66 atoms): 41 to 68 s each on 16 vCPUs (Intel Xeon).", "RPBE single point on a slab, with a search for lower electronic states, 2 runs (54 to 66 atoms): 33 to 41 s each on 16 vCPUs (AMD EPYC, Intel Xeon).", "rev-vdW-DF2 force constants of an adsorbate by finite differences in the DFT code, 2 runs (66 atoms): 577 to 608 s each on 16 vCPUs (Intel Xeon)."]}